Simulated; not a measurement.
{"formula": "Sc2CoGe3", "space_group": "Cm", "property": "relaxed structure and formation energy", "method": {"name": "r²SCAN", "program": "dft", "known_error": "On alloys and other crystals with few anions or none in our tests, it missed measured formation enthalpies by 0.05 eV per atom and volumes by 1.5% on average. Its competing phases and elements may have used any of our builds. Put on one zero, their energies agreed within 0.13 meV per atom in nine of ten, but about one magnetic run in fifty ended in another state."}, "notes": ["A learned potential took the relaxation's first steps, and DFT finished it. No distortion of lower symmetry was looked for, except any that an order of spins or orbitals brings, so the crystal may be unstable against one.", "The hull is built from a list of measured and predicted phases of these elements, in the same method. Most of those were relaxed by a learned potential and then loosely by DFT, which in a few left the potential's cell as it was.", "In our tests the cohesive energies of 22 transition metals missed by 0.4 eV per atom on average, and a compound carries its elements' errors in proportion.", "The states at the Fermi level are averaged over about 0.1 eV.", "A label such as Sc1 counts that element's sites, in the structure's order.", "The formation energy is relative to hcp Sc (ferromagnetic in r²SCAN, unlike the real metal; the moments lower that metal by about 40 meV per Sc atom), ferromagnetic fcc Co (lower in r²SCAN than its usual form) and diamond Ge.", "Our list of phases has no other structure of this formula, so none was compared.", "r²SCAN puts the magnetic metals Cr, Fe and Co too low in energy beside many of their compounds, so one that has been made can seem unstable, most of all where that element is among its competing phases. In our tests, the formation energies of CoSb, Co₂P, Zr₂Co, HfCo₂, FeGe, FeSi and Cr₃Si lay about 0.1 to 0.2 eV per atom above measured ones, but those of Pt's alloys with Cr or Fe (CrPt₃, FePt, FePt₃ and Fe₃Pt) lay about as far below."], "structure": {"cell": {"a": 9.809, "b": 4.079, "c": 6.507, "beta": 129.71}, "sites": [["Sc", "2a", 0, 0, 0], ["Sc", "2a", 0.1162, 0, 0.5992], ["Co", "2a", 0.3779, 0, 0.5534], ["Ge", "2a", 0.3854, 0, 0.1971], ["Ge", "2a", 0.667, 0, 0.9254], ["Ge", "2a", 0.7438, 0, 0.4244]], "relaxed_in": "r²SCAN", "before_relaxation": {"source": "a calculated one from the Alexandria database", "space_group": "Cm", "cell": {"a": 9.834, "b": 4.122, "c": 6.512, "beta": 129.38}, "sites": [["Sc", "2a", 0, 0, 0], ["Sc", "2a", 0.1166, 0, 0.6006], ["Co", "2a", 0.377, 0, 0.5553], ["Ge", "2a", 0.3874, 0, 0.1987], ["Ge", "2a", 0.6675, 0, 0.9264], ["Ge", "2a", 0.7429, 0, 0.4225]]}}, "values": {"formation_energy_eV_per_atom": -0.56, "energy_above_hull_meV_per_atom": 91, "cohesive_energy_eV_per_atom": 4.63, "band_gap_eV": 0.0, "states_at_fermi_level_per_eV_per_atom": 0.48, "unenhanced_sommerfeld_coefficient_mJ_per_K2_per_mol_of_atoms": 1.13, "density_g_per_cm3": 6.08, "volume_Å3_per_atom": 16.69, "magnetic_order": "none", "dimensions_of_bonding": 3, "is_polar": true, "nearest_neighbours_Å": {"Co–Ge": 2.26, "Sc–Ge": 2.75}, "neighbours": {"Sc1": "9 Ge at 2.85 to 3.12 Å, 3 Co (2 at 3.10 and 1 at 3.11 Å) and 4 Sc (1 at 3.29, 1 at 3.45 and 2 at 3.55 Å)", "Sc2": "8 Ge at 2.75 to 3.05 Å, 3 Co (1 at 2.77 and 2 at 2.97 Å) and 4 Sc (1 at 3.29, 1 at 3.45 and 2 at 3.55 Å)", "Co": "4 Ge (1 at 2.26, 2 at 2.28 and 1 at 2.37 Å) and 6 Sc at 2.77 to 3.11 Å", "Ge1": "1 Co at 2.37 Å, 3 Ge (2 at 2.65 and 1 at 2.81 Å) and 6 Sc at 2.93 to 3.12 Å", "Ge2": "1 Co at 2.26 Å, 3 Ge (2 at 2.65 and 1 at 2.83 Å) and 5 Sc (2 at 2.75, 2 at 2.85 and 1 at 2.98 Å)", "Ge3": "2 Co at 2.28 Å (127° apart), 2 Ge at 2.81 and 2.83 Å and 6 Sc at 2.88 to 3.05 Å"}, "lowest_mixture_of_other_formulas": [{"formula": "Sc4Co4Ge7", "space_group": "I4/mmm", "share_of_atoms": 0.625, "formation_energy_eV_per_atom": -0.565, "structure_is_from": "the Materials Project"}, {"formula": "ScGe", "space_group": "Cmcm", "share_of_atoms": 0.333, "formation_energy_eV_per_atom": -0.895, "structure_is_from": "the Materials Project"}, {"formula": "Ge", "share_of_atoms": 0.042}], "energy_above_that_mixture_meV_per_atom": 91}, "notes_on_the_results": {"notes": ["No lower state came from starting with parallel or opposed spins."]}, "run_times": {"relaxation_and_ground_state": ["The learned potential PET-OMat, first guess at the structure, which DFT may not use (6 atoms): 8 s on 4 vCPUs (AMD EPYC).", "r²SCAN single point, 6 runs (6 atoms): from 28 s (96 k-points, spin-polarised) to 79 s (1,008 k-points) on 4 vCPUs (Intel Xeon), summing to 5.3 min.", "r²SCAN single point, 4 runs (12 atoms, 180 k-points, spin-polarised, light settings): 12 to 23 s each on 16 vCPUs (AMD EPYC), summing to 63 s.", "r²SCAN relaxation (6 atoms, 400 k-points, 7 steps): 22 s on 16 vCPUs (Intel Xeon).", "r²SCAN single point with band energies (6 atoms, 450 k-points, bands at 596 k-points): 14 s on 16 vCPUs (Intel Xeon).", "Together these used 48 vCPU-minutes."]}}